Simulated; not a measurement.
{"formula": "NiIrVS4", "space_group": "Imma", "property": "plasma frequency and Fermi velocity", "method": {"name": "r²SCAN", "program": "The DFT code and BoltzTraP2 26.3.1", "known_error": "In our tests on 28 metals, its plasma frequencies missed the measured ones by 13% in the median and were mostly too high, most of all in the magnets Fe and FeSn, at 1.7 and 2.6 times the measured."}, "notes": ["BoltzTraP2 interpolated the bands from 428 irreducible k-points. The sums over the Fermi surface are at 300 K, without spin–orbit coupling. The plasma frequency is Drude's, unscreened. All electrons are taken to have one mean free path λ, which isn't calculated. Correlations that make electrons heavier are left out.", "These are the figures of the magnetic order that is given, and can change much with that order.", "The remaining notes are on the crystal's structure and ground state.", "Without a U, r²SCAN can turn an insulating sulfide or selenide with moments into a metal, as r²SCAN did GaV₄S₈ in our tests, though most such metals had no gap in HSE06 either.", "r²SCAN can give a metal moments that are too large, or that the real one lacks, and can choose the wrong order."], "values": {"plasma_frequency_eV": 1.94, "rms_fermi_velocity_1e5_m_per_s": 2.11, "resistivity_times_mean_free_path_1e-16_ohm_m2": 29.9, "lowest_plasma_frequency_eV": 1.86, "highest_plasma_frequency_eV": 2.04, "resistivity_times_mean_free_path_along_best_axis_1e-16_ohm_m2": 28.5, "resistivity_times_mean_free_path_along_worst_axis_1e-16_ohm_m2": 30.7, "spin_polarisation_of_current_percent": 28}, "structure": {"cell": {"a": 6.699, "b": 7.196, "c": 9.661}, "sites": [["Ni", "4e", 0, 0.25, 0.6355], ["Ir", "4a", 0, 0, 0], ["V", "4c", 0.25, 0.25, 0.25], ["S", "8h", 0, 0.0129, 0.2466], ["S", "8i", 0.2343, 0.25, 0.0002]], "relaxed_in": "r²SCAN", "starting_structure": "a calculated one from the Alexandria database"}, "ground_state": {"method": "r²SCAN", "program": "dft", "energy_above_hull_meV_per_atom": 30, "magnetic_order": "ferrimagnetic"}, "notes_on_the_results": {"notes": ["The plasma frequency is 2.04 eV along a, 1.91 along b and 1.86 along c, with a root mean square of 1.94.", "The resistivity times λ is 28.5 × 10⁻¹⁶ Ω m² along a, 30.5 along c and 30.7 along b, with a harmonic mean of 29.9.", "The mean plasma frequency is 1.55 eV for the majority spin and 1.17 eV for the minority spin, which add in squares. In these sums the two spins have 0.34 and 0.20 states per eV and atom, with root-mean-square velocities of 2.11 and 2.11 × 10⁵ m/s. With one relaxation time, the current's spin polarisation is 28%, in favour of the majority spin."]}, "run_times": {"this_property": ["r²SCAN single point with band energies, 5 runs (14 atoms, 384 k-points, spin-polarised): from 26 s (bands at 64 k-points) to 66 s (bands at 320 k-points) on 16 vCPUs, summing to 3.2 min.", "BoltzTraP2, band interpolation and Boltzmann transport, 3 runs (14 atoms, 12 bands): from 4 s (64 irreducible k-points) to 6 s (428 irreducible k-points) on 4 vCPUs (AMD EPYC), summing to 15 s.", "Together these used 53 vCPU-minutes."]}}